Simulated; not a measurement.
{"formula": "LiTaSe2", "space_group": "P6_3/mmc", "property": "band gap under pressure", "method": {"name": "r²SCAN, from cells of slightly less and more volume with the shape and atoms relaxed, at 0 K", "program": "dft", "known_error": "In our tests of r²SCAN on nine mostly stiff crystals without moments, the gap's dE/d ln V was on average 1.0 eV from the measured one and its dE/dP 7 meV per GPa, though a soft crystal's error per GPa can be many times that."}, "notes": ["The slopes leave out spin–orbit coupling, which can change them."], "caution": "Some of these results are doubtful; see the notes after them.", "structure": {"cell": {"a": 3.5, "c": 13.586}, "sites": [["Li", "2a", 0, 0, 0], ["Ta", "2b", 0, 0, 0.25], ["Se", "4f", "1/3", "2/3", 0.1279]], "relaxed_in": "r²SCAN", "starting_structure": "a calculated one from the Open Quantum Materials Database"}, "values": {"gap_slope_with_pressure_meV_per_GPa": 5.4, "gap_slope_with_log_volume_eV": -0.4, "least_direct_gap_slope_with_log_volume_eV": -2.64, "hydrostatic_bulk_modulus_GPa": 74.0}, "ground_state": {"method": "r²SCAN", "program": "dft", "energy_above_hull_meV_per_atom": 0, "band_gap_eV": 0.8, "band_gap_with_spin_orbit_eV": 0.76, "magnetic_order": "none"}, "notes_on_the_results": {"notes": ["With 2% less and more volume (steps of 0.02 in ln V), and the shape and atoms relaxed, the pressure changes by +1.55 and −1.41 GPa, which is a bulk modulus of 74.0 GPa. Each 1% of volume changes a by 0.26% and c by 0.48%.", "The r²SCAN gap changes by +7 meV when squeezed and by −9 meV when stretched, so dE/d ln V is −0.40 eV and dE/dP is 5.4 meV per GPa.", "The least direct gap changes by +53 meV when squeezed and by −53 meV when stretched, so its dE/d ln V is −2.64 eV and its dE/dP is 35.7 meV per GPa.", "A slope of under 1 eV in the volume is within the method's error, so even its sign is unsure.", "The remaining notes are on the crystal's structure and ground state.", "At its size, the gap in r²SCAN is typically 20 to 40% too narrow, by our tests, and can be under half the real one."]}, "run_times": {"this_property": ["r²SCAN relaxation in a fixed cell, 5 runs (8 atoms, 363 k-points): from 9 s (1 step) to 16 s (2 steps) on 4 vCPUs (Intel Xeon), summing to 64 s.", "r²SCAN single point with band energies, 3 runs (8 atoms, 243 k-points): from 16 s (bands at 41 k-points) to 17 s (bands at 47 k-points) on 4 vCPUs (Intel Xeon), summing to 50 s.", "Together these used 7.6 vCPU-minutes."]}}